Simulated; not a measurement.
{"formula": "ScAu", "space_group": "Pnma", "property": "electric field gradients and quadrupole couplings", "method": {"name": "r²SCAN", "program": "dft", "known_error": "These runs use's own PAW data, which differ from the ground state's."}, "notes": ["The gradients are for atoms at rest. Vzz is the tensor's principal value of largest size. A coupling is the size of eQVzz/h, for the isotope's tabulated quadrupole moment Q (Stone, IAEA, INDC(NDS)-0833, 2021).", "Spin–orbit coupling is left out, which can move the gradients at and beside Au. In our tests it moved some heavy elements' by next to nothing, and Bi's in Bi₂Se₃ by over half."], "caution": "Some of these results are doubtful; see the notes after them.", "structure": {"cell": {"a": 6.553, "b": 4.562, "c": 5.364}, "sites": [["Sc", "4c", 0.1867, 0.25, 0.1574], ["Au", "4c", 0.0387, 0.25, 0.6635]], "relaxed_in": "r²SCAN", "starting_structure": "a calculated one from the Alexandria database"}, "values": {"sites": {"Sc": {"Vzz_1e21_V_per_m2": 2.44, "asymmetry": 0.73, "isotope": "45Sc", "quadrupole_coupling_size_MHz": 13.0, "highest_NQR_line_MHz": 2.63}, "Au": {"Vzz_1e21_V_per_m2": 21.9, "asymmetry": 0.67, "Vzz_axis": "at 85° to its shortest bond (to Sc)", "isotope": "197Au", "quadrupole_coupling_size_MHz": 290, "highest_NQR_line_MHz": 155}}}, "ground_state": {"method": "r²SCAN", "program": "dft", "energy_above_hull_meV_per_atom": 8, "magnetic_order": "none"}, "notes_on_the_results": {"notes": ["By Löwdin's projections in the DFT code, Au's d orbitals hold 9.58 electrons, and dxy + dx²−y² − (dxz + dyz)/2 − dz² is −0.03, with z along the axis of Vzz. These counts move charge from anions to cations, so they compare only between sites with like neighbours, and to about 0.03 electron. A positive imbalance makes Vzz more positive, but uneven p orbitals, which aren't counted, often outweigh it.", "The gradient at Au is less sure than the known error says. Those of linear gold(I) were 11 to 38% too small, and those of square-planar gold(III) up to 1.9 mm/s off, most of all where the measured one is near zero.", "At Sc, a coarser mesh of k-points may change the gradient by up to a quarter, or by 0.04 × 10²¹ V/m² where it is small.", "The remaining notes are on the crystal's structure and ground state.", "The crystal lies 8 meV per atom above another structure of this formula, one built by analogy with a form of YAu, in space group Cmcm.", "Spin–orbit coupling takes the ground state's density of states at the Fermi level from 0.89 to 0.70 per eV per atom. So large a change may come from a sharp peak, and is then unreliable."]}, "run_times": {"this_property": ["r²SCAN single point with electric field gradients (8 atoms, 2,376 k-points): 81 s on 4 vCPUs (Intel Xeon).", "r²SCAN single point with electric field gradients on a coarser k-mesh as a check (8 atoms, 1,120 k-points): 89 s on 4 vCPUs (Intel Xeon).", "r²SCAN single point (8 atoms, 560 k-points): 33 s on 4 vCPUs (Intel Xeon).", "Together these used 14 vCPU-minutes."]}}